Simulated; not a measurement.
{"formula": "NbAu", "space_group": "Cmme", "property": "electric field gradients and quadrupole couplings", "method": {"name": "r²SCAN", "program": "dft", "known_error": "These runs use's own PAW data, which differ from the ground state's."}, "notes": ["The gradients are for atoms at rest. Vzz is the tensor's principal value of largest size. A coupling is the size of eQVzz/h, for the isotope's tabulated quadrupole moment Q (Stone, IAEA, INDC(NDS)-0833, 2021).", "Spin–orbit coupling is left out, which can move the gradients at and beside Au. In our tests it moved some heavy elements' by next to nothing, and Bi's in Bi₂Se₃ by over half."], "caution": "Some of these results are doubtful; see the notes after them.", "structure": {"cell": {"a": 3.684, "b": 4.31, "c": 8.896}, "sites": [["Nb", "4g", 0, 0.25, 0.1273], ["Au", "4g", 0, 0.25, 0.6296]], "relaxed_in": "r²SCAN", "starting_structure": "a calculated one from the Alexandria database"}, "values": {"sites": {"Nb": {"Vzz_1e21_V_per_m2": 2.92, "asymmetry": 0.13, "isotope": "93Nb", "quadrupole_coupling_size_MHz": 22.6, "highest_NQR_line_MHz": 3.76}, "Au": {"Vzz_1e21_V_per_m2": 4.59, "asymmetry": 0.24, "Vzz_axis": "along a", "isotope": "197Au", "quadrupole_coupling_size_MHz": 60.7, "highest_NQR_line_MHz": 30.6}}}, "ground_state": {"method": "r²SCAN", "program": "dft", "energy_above_hull_meV_per_atom": 41, "magnetic_order": "none"}, "notes_on_the_results": {"notes": ["By Löwdin's projections in the DFT code, Au's d orbitals hold 9.65 electrons, and dxy + dx²−y² − (dxz + dyz)/2 − dz² is −0.01, with z along the axis of Vzz. These counts move charge from anions to cations, so they compare only between sites with like neighbours, and to about 0.03 electron. A positive imbalance makes Vzz more positive, but uneven p orbitals, which aren't counted, often outweigh it.", "The gradient at Au is less sure than the known error says. Those of linear gold(I) were 11 to 38% too small, and those of square-planar gold(III) up to 1.9 mm/s off, most of all where the measured one is near zero.", "At Nb, a coarser mesh of k-points may change the gradient by up to a quarter, or by 0.04 × 10²¹ V/m² where it is small."]}, "run_times": {"this_property": ["r²SCAN single point with electric field gradients (4 atoms, 14,400 k-points): 4.5 min on 4 vCPUs (Intel Xeon).", "r²SCAN single point with electric field gradients on a coarser k-mesh as a check (4 atoms, 5,808 k-points): 27 s on 4 vCPUs (AMD EPYC).", "r²SCAN single point (4 atoms, 3,240 k-points): 37 s on 4 vCPUs (AMD EPYC).", "Together these used 22 vCPU-minutes."]}}